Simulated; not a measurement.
{"formula": "AgTiO3", "space_group": "P-1", "property": "orbital make-up of the electronic states", "method": {"name": "r²SCAN, with Löwdin's projections of the states", "program": "our DFT code", "known_error": "In our tests on 61 crystals, our DFT code and VASP agreed within 0.05 eV on a centre and 1 point on a share nine times in ten, but another choice of orbitals often changes a share by 10 to 60% of itself, and typically moves a centre by 0.1 eV, or by 0.3 for an early metal's d and 0.7 for a metal's p."}, "notes": ["Our DFT code projects the states on free atoms' orbitals, made orthogonal by Löwdin's method, and our own script averages over energy, so counts and shares are approximate.", "A shell's centre is the mean energy of the middle 80% of its filled states, over all its element's atoms, and its marks are the means around their 10% and 90% points. Its count includes its share of the bonds, so a formally empty shell has one too.", "What a shell has below the lowest energy that is counted, as in the 2s bands of N, O and F, is left out, so its count can be short.", "Energies are from the valence-band top, and states are counted down to −12 eV. A shell may have gaps between its marks, so its centre is a mean and needn't be a level. Weight in a distant band can pull a mark far out, and the centre too.", "The shares of the highest filled and the lowest empty state are means over any states that are degenerate with them. Those within 0.3 eV can differ, since a flatter band nearby can outweigh that state.", "The rest of the states lies in shells that aren't named, such as most elements' outer s, or in no orbital, as between the atoms. Most metals' empty p shells aren't projected on, so their neighbours' counts and shares take in part of that weight.", "The remaining notes are on the crystal's structure and ground state.", "r²SCAN can choose the wrong magnetic order, or give one to a crystal that really has none."], "caution": "The crystal's structure or ground state is in some doubt; see the notes after the results.", "values": {"filled_shells": {"Ag 4d": {"electrons_per_atom": 9.4, "centre_eV": -3.1, "lower_mark_eV": -5.5, "upper_mark_eV": -1.1}, "Ti 3d": {"electrons_per_atom": 2.0, "centre_eV": -3.82, "lower_mark_eV": -5.5, "upper_mark_eV": -1.5}, "O 2p": {"electrons_per_atom": 4.9, "centre_eV": -3.18, "lower_mark_eV": -5.4, "upper_mark_eV": -1.1}}, "shares_within_0.3_eV_of_the_valence_band_top_percent": {"O 2p": 47, "Ag 4d": 42, "Ti 3d": 4, "the rest": 7}, "shares_within_0.3_eV_of_the_conduction_band_bottom_percent": {"O 2p": 51, "Ag 4d": 39, "Ti 3d": 7, "the rest": 3}, "shares_of_the_highest_filled_state_percent": {"O 2p": 49, "Ag 4d": 40, "Ti 3d": 3, "the rest": 7}, "shares_of_the_lowest_empty_state_percent": {"O 2p": 49, "Ag 4d": 39, "Ti 3d": 7, "the rest": 4}}, "structure": {"cell": {"a": 3.615, "b": 8.145, "c": 8.809, "alpha": 104.51, "beta": 97.93, "gamma": 93.44}, "sites": [["Ag", "1a", 0, 0, 0], ["Ag", "1h", 0.5, 0.5, 0.5], ["Ag", "2i", 0.0296, 0.8595, 0.5793], ["Ti", "2i", 0.2184, 0.5605, 0.8648], ["Ti", "2i", 0.37, 0.7762, 0.2237], ["O", "2i", 0.1379, 0.2895, 0.7763], ["O", "2i", 0.1912, 0.595, 0.6709], ["O", "2i", 0.2956, 0.7803, 0.0025], ["O", "2i", 0.2846, 0.499, 0.1071], ["O", "2i", 0.4169, 0.0048, 0.3077], ["O", "2i", 0.4721, 0.7293, 0.4544]], "relaxed_in": "r²SCAN", "starting_structure": "a calculated one from the Alexandria database"}, "ground_state": {"method": "r²SCAN", "program": "our DFT code", "energy_above_hull_meV_per_atom": 61, "magnetic_order": "antiferromagnetic"}, "notes_on_the_results": {"notes": ["The remaining notes are on the crystal's structure and ground state.", "In r²SCAN, a gap as narrow as this crystal's is often half the real one, or less."]}, "run_times": {"this_property": ["Our DFT code, r²SCAN single point with density of states (40 atoms, 80 k-points, 441-point k-mesh for the density of states, spin-polarised): 3.8 min on 16 vCPUs (AMD EPYC)."]}}